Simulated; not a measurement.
{"formula": "Rb2Se", "space_group": "Fm-3m", "property": "band gap under pressure", "method": {"name": "r²SCAN+rVV10, from cells of slightly less and more volume with the shape and atoms relaxed, at 0 K", "program": "dft", "known_error": "In our tests of r²SCAN on nine mostly stiff crystals without moments, the gap's dE/d ln V was on average 1.0 eV from the measured one and its dE/dP 7 meV per GPa, though a soft crystal's error per GPa can be many times that."}, "notes": ["The remaining notes are on the crystal's structure and ground state.", "The gap in r²SCAN+rVV10 is typically 20 to 30% too narrow, by our tests."], "structure": {"cell": {"a": 7.98}, "sites": [["Rb", "8c", 0.25, 0.25, 0.25], ["Se", "4a", 0, 0, 0]], "relaxed_in": "r²SCAN+rVV10", "starting_structure": "a measured one from the Crystallography Open Database"}, "values": {"gap_slope_with_pressure_meV_per_GPa": 104, "gap_slope_with_log_volume_eV": -1.71, "least_direct_gap_slope_with_log_volume_eV": -2.94, "hydrostatic_bulk_modulus_GPa": 16.4}, "ground_state": {"method": "r²SCAN+rVV10", "program": "dft", "energy_above_hull_meV_per_atom": 0, "band_gap_eV": 2.12, "magnetic_order": "none"}, "notes_on_the_results": {"notes": ["With 2% less and more volume (steps of 0.02 in ln V), and the shape and atoms relaxed, the pressure changes by +0.34 and −0.31 GPa, which is a bulk modulus of 16.4 GPa.", "The r²SCAN+rVV10 gap changes by +34 meV when squeezed and by −34 meV when stretched, so dE/d ln V is −1.71 eV and dE/dP is 104.4 meV per GPa.", "The least direct gap changes by +59 meV when squeezed and by −58 meV when stretched, so its dE/d ln V is −2.94 eV and its dE/dP is 179.0 meV per GPa."]}, "run_times": {"this_property": ["r²SCAN+rVV10 relaxation in a fixed cell, 3 runs (3 atoms, 7×7×7 k-mesh, 1 step): 6 to 7 s each on 4 vCPUs (AMD EPYC), summing to 20 s.", "r²SCAN+rVV10 single point with band energies, 3 runs (3 atoms, 4×4×4 k-mesh, bands at 23 k-points): 6 s each on 4 vCPUs (AMD EPYC), summing to 18 s.", "Together these used 2.5 vCPU-minutes."]}}